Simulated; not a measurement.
{"formula": "CsLiAmO3", "space_group": "Cmcm", "property": "Bader charges", "method": {"name": "r²SCAN, with Bader's analysis of the density", "program": "our DFT code", "known_error": "In our tests on over 100 crystals, our DFT code's and VASP's mean charges of an element differed by 0.01 e in the median, and by about 0.3 e at most, in perchlorates, where our DFT code's match a calculation with all the electrons."}, "notes": ["Sites are numbered by element in the order of the structure's list, and are given only where an element's atoms differ by 0.05 e or more.", "A Bader charge is not an oxidation state: in a salt it's usually smaller, and in an alloy it also counts how the atoms share the space.", "Our own script averages the atoms' charges, and gives any maximum of the density on a bond between two like atoms of a non-metal or metalloid to those atoms.", "Electrons between the atoms, as in an electride, count as an atom's unless the density has a maximum there.", "The values leave out spin–orbit coupling.", "The remaining notes are on the crystal's structure and ground state.", "Nearly all the compounds of Am from which the hull is built are copies of like elements' compounds, so a missing competing phase is likelier than usual.", "A partly filled 5f shell has several states in r²SCAN, and a calculation can end in one that is up to 0.1 eV per atom above the lowest, with another gap and another ranking of the magnetic orders. In our tests against measurement, r²SCAN bound trivalent americium too weakly, by about 0.8 eV for each Am atom, and tetravalent by 0.4. So it can make americium divalent where it really isn't.", "r²SCAN can give a metal moments that are too large, or that the real one lacks, and can choose the wrong order."], "caution": "The crystal's structure or ground state is in some doubt; see the notes after the results.", "values": {"mean_charges_e": {"Cs": 0.83, "Li": 0.87, "Am": 2.2, "O": -1.3}, "charges_of_unlike_sites_e": {"O1": -1.34, "O2": -1.29}, "mean_basin_volumes_Å3": {"Cs": 33.7, "Li": 2.9, "Am": 16.7, "O": 16.5}}, "structure": {"cell": {"a": 3.553, "b": 12.985, "c": 8.91}, "sites": [["Cs", "4c", 0, 0.2661, 0.25], ["Li", "4c", 0, 0.5426, 0.25], ["Am", "4a", 0, 0, 0], ["O", "4c", 0, 0.9718, 0.25], ["O", "8f", 0, 0.4006, 0.5509]], "relaxed_in": "r²SCAN", "starting_structure": "a guess, made by putting other elements into another crystal's structure, with its cell estimated from like compounds, by learned potentials and a fit to DFT's volumes"}, "ground_state": {"method": "r²SCAN", "program": "our DFT code", "energy_above_hull_meV_per_atom": 0, "magnetic_order": "ferromagnetic", "kind_of_order_is_decided_in_this_method": false}, "notes_on_the_results": {"notes": ["The remaining notes are on the crystal's structure and ground state.", "The ground state's moments on americium are the spins alone, without the orbital moments that spin–orbit coupling brings. The real moments on americium, and their order, may be quite different, or they may vanish.", "The magnetic order is undecided, since the lowest states are too close to rank with confidence.", "r²SCAN puts the filled 5f levels of americium too high and the empty ones too low, which can close a gap, and then makes its magnetic order unreliable. Such salts are usually insulators, so the real crystal may well have a gap."]}, "run_times": {"this_property": ["Our DFT code, r²SCAN single point with Bader charges (12 atoms, 480 k-points, spin-polarised): 70 s on 16 vCPUs (Intel Xeon)."]}}